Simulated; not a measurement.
{"formula": "BaMgCdF6", "space_group": "Imma", "property": "relaxed structure and formation energy", "method": {"name": "r²SCAN", "program": "dft", "known_error": "On oxides and halides in our tests, it missed measured formation enthalpies by 0.07 eV per atom and volumes by 1% on average. Its competing phases and elements may have used any of our builds. Put on one zero, their energies agreed within 0.13 meV per atom in nine of ten, but about one magnetic run in fifty ended in another state."}, "notes": ["A learned potential took the relaxation's first steps, and DFT finished it. No distortion of lower symmetry was looked for, except any that an order of spins or orbitals brings, so the crystal may be unstable against one.", "The hull is built from a list of measured and predicted phases of these elements, in the same method. Most of those were relaxed by a learned potential and then loosely by DFT, which in a few left the potential's cell as it was.", "A label such as F1 counts that element's sites, in the structure's order.", "The formation energy is relative to bcc Ba, hcp Mg, hcp Cd and F₂ molecules.", "Our list of phases has no other structure of this formula, so none was compared.", "The gap of a halide in r²SCAN is typically 25 to 35% too narrow, by our tests."], "structure": {"cell": {"a": 7.053, "b": 7.214, "c": 10.057}, "sites": [["Ba", "4e", 0, 0.25, 0.5849], ["Mg", "4c", 0.25, 0.25, 0.25], ["Cd", "4a", 0, 0, 0], ["F", "4e", 0, 0.25, 0.1651], ["F", "4e", 0, 0.25, 0.8716], ["F", "16j", 0.2024, 0.0584, 0.3833]], "relaxed_in": "r²SCAN", "before_relaxation": {"source": "a calculated one from the Alexandria database", "space_group": "Imma", "cell": {"a": 7.234, "b": 7.29, "c": 10.194}, "sites": [["Ba", "4e", 0, 0.25, 0.5853], ["Mg", "4c", 0.25, 0.25, 0.25], ["Cd", "4a", 0, 0, 0], ["F", "4e", 0, 0.25, 0.1666], ["F", "4e", 0, 0.25, 0.8704], ["F", "16j", 0.2022, 0.0569, 0.3828]]}}, "values": {"formation_energy_eV_per_atom": -3.462, "energy_above_hull_meV_per_atom": 50, "cohesive_energy_eV_per_atom": 4.58, "band_gap_eV": 5.23, "gap_is_direct": true, "least_direct_gap_eV": 5.23, "density_g_per_cm3": 5.04, "volume_Å3_per_atom": 14.22, "magnetic_order": "none", "dimensions_of_bonding": 3, "is_polar": false, "nearest_neighbours_Å": {"Mg–F": 1.95, "Cd–F": 2.22, "Ba–F": 2.66}, "neighbours": {"Ba": "9 F (4 at 2.66, 4 at 2.84 and 1 at 2.88 Å) [2 more F at 3.55 Å]", "Mg": "6 F (4 at 1.95 and 2 at 1.96 Å) [MgF₆ octahedron, angles 82 to 98°]", "Cd": "8 F (2 at 2.22, 4 at 2.44 and 2 at 2.45 Å)", "F1": "2 Mg at 1.96 Å (128° apart) and 2 Cd at 2.45 Å", "F2": "2 Cd at 2.22 Å (109° apart) and 1 Ba at 2.88 Å", "F3": "1 Mg at 1.95 Å, 1 Cd at 2.44 Å and 2 Ba at 2.66 and 2.84 Å"}, "shortest_distances_of_other_pairs_Å": {"Mg–Mg": 3.53, "Mg–Cd": 3.56, "Cd–Cd": 3.61, "Ba–Mg": 3.8, "Ba–Ba": 3.99}, "lowest_mixture_of_other_formulas": [{"formula": "Ba2Mg3F10", "space_group": "C2/m", "share_of_atoms": 0.556, "formation_energy_eV_per_atom": -3.988, "structure_is_from": "the Materials Project"}, {"formula": "CdF2", "space_group": "Fm-3m", "share_of_atoms": 0.333, "formation_energy_eV_per_atom": -2.495, "structure_is_from": "the Materials Project"}, {"formula": "BaF2", "space_group": "Fm-3m", "share_of_atoms": 0.111, "formation_energy_eV_per_atom": -4.183, "structure_is_from": "the Materials Project"}], "energy_above_that_mixture_meV_per_atom": 50}, "notes_on_the_results": {"notes": ["Through its 9 F, Ba shares faces with 2 Ba, edges with 2 Mg and 4 Cd, and corners with 4 Mg and 2 Cd. Through its 6 F, Mg shares edges with 2 Ba and 4 Cd, and corners with 4 Ba and 2 Mg (Mg–F–Mg 128°). Through its 8 F, Cd shares edges with 4 Ba, 4 Mg and 2 Cd, and corners with 2 Ba.", "No moments survive from a start with parallel spins.", "The band gap is direct, at Γ."]}, "run_times": {"relaxation_and_ground_state": ["The learned potential PET-MAD, first guess at the structure, which DFT may not use (18 atoms): 10 s on 4 vCPUs (AMD EPYC).", "r²SCAN single point, 2 runs (18 atoms): 24 s (144 k-points) and 26 s (48 k-points, spin-polarised) on 4 vCPUs (Intel Xeon).", "r²SCAN relaxation (18 atoms, 48 k-points, 5 steps): 9 s on 16 vCPUs (Intel Xeon).", "r²SCAN single point with band energies (18 atoms, 48 k-points, bands at 54 k-points): 5 s on 16 vCPUs (AMD EPYC).", "r²SCAN single point with band energies (18 atoms, 48 k-points, bands at 4 k-points): 11 s on 4 vCPUs (Intel Xeon).", "Together these used 8.5 vCPU-minutes."]}}